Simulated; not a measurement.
{"material": "amorphous Sn₈₀In₁₂Si₈ oxide", "nominal_atomic_percent": {"In": 4.08, "O": 65.99, "Si": 2.72, "Sn": 27.21}, "how_its_cells_were_made": "The learned potential PET-MAD-S 1.6 cooled 6 melts of about 100 atoms (starting temperature 3400 to 3900 K) at 74 to 86 K/ps, with its pressure corrected to DFT's, to 45% of their starting temperature, and then to 300 K in a few ps. VASP, in r²SCAN+rVV10 without spin, then relaxed each glass's atoms and volume at 0 K. Springs kept the hot anions from pairing. So fast a quench leaves more disorder than a real glass has, and the composition may really crystallise or unmix.", "cell": "Number 4 of 6. One cell's values scatter about the glass's.", "atoms_in_the_cell": {"In": 4, "O": 66, "Si": 3, "Sn": 27}, "structure": {"method": "A learned potential's quench, last relaxed in r²SCAN+rVV10 by our DFT code.", "cubic_cell_side_angstrom": 10.797, "positions_angstrom": {"In": [[3.13, 3.69, 1.06], [5.76, 7.74, 9.3], [3.95, 0.67, 0.18], [7.66, 3.6, 7.4]], "O": [[7.58, 0.15, 10.01], [0.75, 1.75, 5.69], [10.08, 10.0, 5.31], [1.28, 5.44, 2.2], [9.21, 4.06, 4.62], [4.5, 8.29, 5.0], [9.67, 3.4, 2.13], [8.22, 0.76, 2.12], [3.31, 9.95, 1.74], [5.88, 3.7, 6.2], [10.34, 0.8, 8.32], [2.45, 7.4, 6.29], [10.0, 1.46, 10.66], [7.73, 6.94, 9.13], [3.57, 8.11, 8.83], [9.04, 1.37, 4.49], [1.21, 4.95, 5.33], [6.8, 2.47, 9.01], [2.95, 5.27, 10.65], [3.82, 1.38, 3.27], [2.37, 1.96, 8.01], [5.6, 0.68, 1.63], [9.5, 2.83, 7.14], [6.75, 4.27, 0.34], [5.88, 8.76, 2.16], [10.0, 6.44, 0.43], [4.26, 5.32, 5.09], [8.0, 5.59, 6.67], [5.83, 10.48, 4.28], [6.2, 2.07, 3.81], [0.3, 9.48, 10.53], [4.69, 2.74, 10.71], [2.29, 1.83, 0.85], [1.09, 9.39, 7.57], [1.32, 2.99, 3.09], [0.61, 4.18, 7.92], [3.25, 2.69, 5.27], [0.49, 0.55, 2.6], [2.13, 7.92, 0.67], [1.94, 10.14, 4.35], [2.89, 4.84, 7.44], [0.5, 3.78, 10.69], [1.52, 7.77, 3.88], [5.99, 9.34, 7.77], [4.54, 4.17, 2.52], [10.45, 7.2, 6.5], [10.49, 8.97, 2.5], [5.6, 4.69, 8.88], [4.7, 0.95, 8.75], [5.3, 9.48, 10.6], [3.43, 10.51, 6.8], [6.43, 6.63, 3.75], [7.74, 7.88, 5.52], [9.58, 6.38, 3.47], [8.87, 9.33, 8.09], [7.66, 6.4, 1.39], [5.26, 6.7, 0.29], [7.6, 1.01, 6.78], [6.99, 4.36, 3.37], [0.98, 6.82, 9.11], [8.14, 9.02, 3.17], [2.63, 10.63, 9.5], [8.88, 4.24, 9.2], [4.03, 6.81, 2.57], [5.37, 6.97, 7.31], [8.54, 9.0, 0.49]], "Si": [[5.89, 3.47, 9.94], [3.2, 0.6, 8.14], [5.32, 0.78, 3.25]], "Sn": [[5.86, 5.65, 1.99], [8.54, 7.56, 7.32], [3.2, 6.81, 4.37], [1.99, 1.36, 4.12], [1.15, 5.86, 0.21], [8.16, 2.69, 3.27], [8.04, 5.79, 4.66], [8.29, 5.55, 10.49], [4.2, 8.21, 1.1], [0.9, 8.85, 5.71], [6.56, 0.41, 8.31], [9.53, 10.32, 9.74], [6.97, 10.12, 1.04], [4.2, 8.67, 6.96], [1.59, 9.3, 2.4], [10.35, 2.83, 9.08], [0.09, 4.65, 3.57], [9.47, 10.54, 3.38], [4.9, 3.51, 4.38], [6.37, 8.59, 4.15], [1.72, 8.77, 9.37], [4.79, 5.13, 7.13], [9.63, 0.96, 6.43], [9.14, 7.64, 1.91], [1.16, 6.02, 7.26], [1.82, 3.24, 6.6], [0.36, 2.22, 1.31]]}}, "density": {"method": "The volume that VASP's r²SCAN+rVV10 gave after the learned potential's quench.", "known_error": "It was 4% from the measured density (root mean square) in 45 oxide glasses and dense films.", "g_per_cm3": 6.34}, "thermal_conductivity": {"method": "Calculated by the harmonic theory of Allen and Feldman, in r²SCAN+rVV10 without spin, by our plane-wave PAW DFT code. That relaxed the cell's atoms again at its volume, to 0.003 eV/Å, and found its force constants by perturbation theory, at 500 eV and Γ. They were interpolated to 4×4×4 wavevectors, with the long-ranged forces of the Born charges. A mode's diffusivity sums its couplings to the others by the heat flux, and we gave that sum's delta function a Gaussian's standard deviation of 1.1 meV, which is four spacings of the lower half of the modes. The modes have Bose–Einstein statistics, and the structure is frozen at every temperature. Anharmonicity, the long free paths of sound waves, any electrons' heat and a film's interfaces are left out.", "known_error": "It usually reads low, and it failed its check on films. For about 55 bulk oxide glasses at room temperature, it gave a median 0.8 of the measured value, and 0.65 to 1.1 for eight in ten. About a quarter of those were measured as diffusivities, which we multiplied by our own heat capacities. For 19 oxide and nitride films the median was 0.8 too, but that range was 0.5 to 1.6, and it predicted the changes between one laboratory's films no better than assuming none. In–Zn and In–Ga–Zn oxides read 0.45 to 0.75, and no oxide of Hf or Zr could be checked. Other temperatures are nearly unchecked, and the cold values can be much lower still, as Si₃N₄'s was at 100 K.", "at_300_k_w_per_m_k": 0.799, "along_x_y_and_z_at_300_k_w_per_m_k": [0.809, 0.814, 0.774], "by_temperature_w_per_m_k": {"100 K": 0.44, "150 K": 0.586, "200 K": 0.685, "250 K": 0.752, "300 K": 0.799, "400 K": 0.856, "500 K": 0.888, "600 K": 0.906}}, "dielectric_response": {"method": "Perturbation theory in r²SCAN+rVV10 by our DFT code, on a shifted 2×2×2 mesh, with the ions' part from the harmonic modes at Γ. One soft mode can dominate that part in a cell.", "known_error": "These weren't themselves checked against measurements. In 356 oxide cells both constants were a median 2% above those of a method in VASP, whose static constant erred by about 25% against measured oxides. That one was 1.6 to 1.8 times too high for five of nine films with much La or Zr, and only 0.4 to 0.6 of the four highest measured constants, those of Nb₂O₅, SrTa₂O₆, LaLuO₃ and a bismuth borate.", "electronic_dielectric_constant": 4.2, "static_dielectric_constant": 16.0, "mean_born_charges_e": {"In": 3.43, "O": -2.05, "Si": 3.42, "Sn": 4.13}}, "run_times": ["r²SCAN+rVV10 relaxation, perturbation theory with a field and Allen–Feldman sums in our DFT code (100 atoms): 613 s on 16 vCPUs (AMD EPYC)."]}